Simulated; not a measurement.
{"material": "amorphous SiO₂/largely crystalline HfO₂ with an oxide layer of 50% B and 50% In", "family": "dipole layers between amorphous silica and largely crystalline hafnia", "design": {"dopant": "B", "codopant": "In", "share": 50}, "added_cations_1e14_per_cm2": {"B": 3.63, "In": 3.63}, "method": "Learned potentials made this structure. NEP89 quenched the two films, and PET-MAD relaxed them, and then, with every mass set to 25 u, melted the middle of the stack at 5000 K, held it at 3200 K for 4.5 ps, cooled it to 1400 K in 9 ps and then to 100 K, and relaxed it. r²SCAN at 500 eV (PAW, Γ point, dipole correction) then relaxed it for up to 12 steps, towards 0.12 eV/Å. Atoms tagged 0 stayed where the potentials put them, and those tagged 2 moved as one body. The undoped stacks' and crystalline oxides' values were calculated beforehand in the DFT code, with the same PAW files. A threshold shift is the vacuum step of a blank, which is the same stack with a layer of HfO₂, less this stack's.", "check_against_measurements": "This method missed its check: for six elements, differences between mean shifts were 0.32 V off, where 0.25 was allowed and predicting no change gives 0.44. That supports a large change's direction, and not its size. The other quantities are unchecked. No measured shift was compared for B. No measured shift was compared for In.", "limits": "There is no silicon channel, gate metal or fixed charge, and the layer was put at the interface by hand. The potentials have no explicit long-range electrostatics. PET-MAD's energies favour large dipoles more than r²SCAN's do, so it probably exaggerates differences between layers. The slab's free faces can set its gap. The melt's height is fixed by an assumed volume for each oxide, which the added thickness mostly repeats.", "note": "This is one small glass. Its step scatters from glass to glass by 0.6 to 1.2 V, depending on the layer, so only the mean of many is a prediction. A state's shares are as the DFT code divides it among the atoms, and another division would give other shares.", "zero_of_the_shifts": "The blank only adds HfO₂ to HfO₂, which should shift nothing, yet its vacuum step lies 0.26 ± 0.05 V from that of the stack with no layer, for an unknown cause. So the zero of these shifts is unsure by about that much, and those from the blank were mostly more negative than the measured ones. This layer's mean shift is negative from the blank and positive from the stack with no layer, so the calculation doesn't show which way it moves a threshold.", "threshold_shift_of_all_cells_V": {"mean": -0.071, "standard_error": 0.074, "cells": 126, "mean_from_the_stack_with_no_layer": 0.189}, "r2SCAN": {"vacuum_step_hafnia_less_silica_eV": -0.974, "slab_gap_eV": 2.961, "highest_filled_state_shares": {"Si": 0.01, "O": 0.95, "Hf": 0.03, "In": 0.0, "B": 0.01}, "lowest_empty_state_shares": {"Si": 0.03, "O": 0.53, "Hf": 0.01, "In": 0.42, "B": 0.01}, "threshold_shift_V": -0.267, "largest_force_left_eV_per_angstrom": 0.095, "dopants": {"B": {"effective_coordination_number": 2.97, "oxygen_bond_angstrom": 1.371, "share_of_its_oxygens_on_Si": 0.45, "share_of_its_oxygens_on_Hf": 0.45}, "In": {"effective_coordination_number": 4.25, "oxygen_bond_angstrom": 2.088, "share_of_its_oxygens_on_Si": 0.47, "share_of_its_oxygens_on_Hf": 0.6}}, "Si_O_Si_bridges": 40, "oxygens_on_one_Si": 16, "O_O_bonds": 0}, "structure_from_the_learned_potentials": {"cell_angstrom": [10.5, 10.5, 29.0], "elements": "Si Si O O O O Si Si O Si Si Si O O Si O O O O O Si Si Si O Si Si O O Si Si O Si O O O O O Si Si O O O O O O O O O O O Si O Si O O O Si O O O Si O O O O O O O O Si Si O O O O O Hf Hf Hf O O O Hf O O O O O Hf O Hf O Hf O O O O Hf O O Hf O Hf Hf Hf O O Hf Hf O Hf O O O O O Hf O O O O O Hf Hf Hf O Hf O Hf O O O O O O Hf O O O O O Hf O Hf O In B B O In B O O In O O In O O B O O O O", "tags": "11101110100010000010101010011111000100001110011001001010010111100110010111211111121212222121212112221222111211222212111221212112221111222222112111111111111111111111", "positions_angstrom": [[4.903, 0.9, 16.607], [8.263, 0.927, 9.267], [1.789, 5.696, 9.62], [2.651, 1.291, 7.306], [5.05, 0.391, 11.889], [10.089, 8.648, 11.279], [8.159, 2.934, 14.565], [8.625, 1.405, 6.197], [8.835, 6.496, 12.208], [2.862, 2.906, 7.237], [1.826, 6.92, 8.59], [10.411, 3.842, 6.147], [7.811, 8.866, 12.657], [6.499, 3.457, 7.47], [7.624, 4.631, 7.514], [4.256, 3.054, 6.316], [7.015, 5.874, 6.69], [8.949, 10.359, 5.774], [7.337, 3.296, 15.949], [7.37, 8.236, 5.649], [0.096, 10.192, 11.063], [3.783, 0.12, 7.344], [2.99, 4.639, 9.948], [3.461, 9.398, 6.313], [8.654, 7.955, 11.555], [7.291, 8.768, 8.855], [8.755, 1.414, 7.84], [0.485, 5.01, 12.672], [9.385, 4.986, 12.533], [7.666, 3.896, 10.343], [10.422, 0.561, 12.387], [3.959, 6.828, 11.492], [2.096, 7.242, 5.444], [6.136, 8.044, 7.965], [7.091, 1.838, 5.711], [2.843, 6.177, 12.505], [9.135, 4.276, 7.06], [0.604, 6.722, 5.931], [6.324, 7.329, 6.501], [3.176, 3.6, 8.695], [1.328, 2.132, 13.396], [4.442, 2.418, 16.151], [7.662, 2.222, 10.05], [7.843, 4.937, 9.078], [9.776, 2.42, 5.565], [7.669, 8.02, 10.248], [1.533, 8.402, 9.119], [1.421, 3.504, 6.73], [3.222, 7.095, 7.766], [8.69, 4.33, 13.848], [3.409, 7.758, 6.288], [8.639, 8.682, 7.896], [9.995, 8.105, 15.876], [4.869, 7.239, 5.78], [3.444, 8.273, 10.852], [10.0, 7.893, 5.666], [8.78, 8.806, 6.247], [1.676, 10.326, 10.638], [7.026, 10.352, 9.103], [6.279, 3.944, 11.164], [2.076, 4.748, 12.648], [5.272, 7.258, 12.285], [2.554, 3.879, 11.322], [5.224, 0.85, 7.12], [3.758, 9.966, 8.805], [8.99, 4.094, 11.241], [4.199, 5.69, 10.315], [0.204, 5.249, 5.31], [0.657, 6.54, 7.548], [2.673, 9.3, 9.86], [5.748, 2.313, 6.598], [9.546, 0.309, 9.995], [2.485, 4.005, 14.06], [6.27, 2.56, 20.004], [7.962, 2.61, 23.684], [9.103, 2.873, 19.487], [7.724, 6.697, 18.182], [5.121, 4.431, 19.497], [4.991, 7.977, 19.496], [6.56, 8.554, 14.564], [1.25, 1.026, 17.976], [2.712, 6.114, 23.678], [10.276, 7.681, 19.6], [10.404, 2.613, 23.627], [6.62, 4.55, 18.083], [7.964, 6.108, 23.679], [2.706, 9.614, 23.682], [10.358, 7.865, 21.67], [9.109, 7.862, 23.257], [3.93, 4.477, 17.679], [6.522, 9.61, 22.157], [3.815, 2.614, 19.371], [9.11, 0.859, 23.259], [9.25, 5.807, 19.224], [7.635, 4.356, 21.867], [3.549, 9.669, 19.801], [6.116, 9.667, 20.036], [3.856, 0.861, 23.257], [5.108, 0.86, 21.672], [7.637, 0.857, 21.871], [2.765, 2.733, 17.614], [5.108, 7.859, 21.67], [3.856, 7.863, 23.254], [3.858, 4.362, 23.259], [10.286, 1.109, 19.472], [9.383, 2.03, 15.081], [1.239, 7.739, 18.215], [1.272, 6.115, 22.151], [4.961, 8.037, 15.976], [6.37, 6.262, 19.99], [6.522, 6.109, 22.156], [7.636, 7.861, 21.869], [5.108, 4.36, 21.674], [10.359, 0.861, 21.671], [0.718, 9.67, 19.864], [10.405, 6.114, 23.624], [2.449, 6.053, 18.14], [3.67, 8.124, 17.76], [5.025, 10.18, 15.634], [2.386, 7.865, 21.863], [2.387, 0.864, 21.866], [9.143, 1.079, 17.771], [6.521, 2.607, 22.157], [0.056, 0.894, 16.188], [1.27, 9.614, 22.152], [1.056, 2.536, 20.088], [4.969, 0.852, 19.585], [10.4, 9.614, 23.626], [1.273, 2.613, 22.154], [2.711, 2.614, 23.683], [0.794, 7.505, 15.116], [6.113, 7.855, 17.767], [6.067, 1.093, 17.762], [1.146, 6.037, 20.063], [5.147, 9.61, 23.624], [9.109, 4.358, 23.254], [5.153, 2.61, 23.631], [5.155, 6.114, 23.63], [7.957, 9.61, 23.69], [2.387, 4.363, 21.867], [2.401, 6.162, 16.189], [0.008, 4.306, 19.606], [10.359, 4.359, 21.669], [2.225, 9.552, 18.327], [3.161, 8.07, 15.056], [7.603, 2.556, 18.046], [1.835, 2.842, 14.447], [2.126, 7.253, 15.414], [1.375, 4.235, 18.08], [5.586, 9.185, 12.723], [7.817, 8.643, 14.076], [5.472, 6.201, 15.585], [7.166, 2.113, 13.618], [5.502, 4.318, 16.159], [3.64, 0.607, 17.666], [8.998, 8.632, 14.683], [6.08, 2.077, 11.944], [8.522, 8.267, 19.1], [0.833, 0.107, 14.524], [0.707, 0.897, 13.456], [3.89, 6.151, 19.588], [10.488, 9.424, 16.724], [1.67, 2.442, 15.765], [9.08, 7.051, 16.719]]}, "structure_after_r2SCAN": {"cell_angstrom": [10.5, 10.5, 29.0], "elements": "Si Si O O O O Si Si O Si Si Si O O Si O O O O O Si Si Si O Si Si O O Si Si O Si O O O O O Si Si O O O O O O O O O O O Si O Si O O O Si O O O Si O O O O O O O O Si Si O O O O O Hf Hf Hf O O O Hf O O O O O Hf O Hf O Hf O O O O Hf O O Hf O Hf Hf Hf O O Hf Hf O Hf O O O O O Hf O O O O O Hf Hf Hf O Hf O Hf O O O O O O Hf O O O O O Hf O Hf O In B B O In B O O In O O In O O B O O O O", "tags": "11101110100010000010101010011111000100001110011001001010010111100110010111211111121212222121212112221222111211222212111221212112221111222222112111111111111111111111", "positions_angstrom": [[5.118, 1.482, 16.693], [8.251, 0.958, 9.282], [1.803, 5.693, 9.615], [2.651, 1.291, 7.306], [5.13, 0.518, 11.916], [10.134, 8.796, 11.336], [8.222, 3.237, 14.631], [8.625, 1.405, 6.197], [8.909, 6.611, 12.157], [2.862, 2.906, 7.237], [1.826, 6.92, 8.59], [10.411, 3.842, 6.147], [7.804, 9.002, 12.554], [6.499, 3.457, 7.47], [7.624, 4.631, 7.514], [4.256, 3.054, 6.316], [7.015, 5.874, 6.69], [8.949, 10.359, 5.774], [7.488, 3.765, 16.008], [7.37, 8.236, 5.649], [0.14, 10.336, 11.113], [3.783, 0.12, 7.344], [3.036, 4.673, 9.929], [3.461, 9.398, 6.313], [8.705, 8.066, 11.53], [7.291, 8.768, 8.855], [8.755, 1.414, 7.84], [0.569, 5.158, 12.573], [9.466, 5.114, 12.474], [7.694, 3.929, 10.362], [10.588, 0.762, 12.41], [4.056, 6.892, 11.417], [2.096, 7.242, 5.444], [6.136, 8.044, 7.965], [7.091, 1.838, 5.711], [2.93, 6.31, 12.438], [9.135, 4.276, 7.06], [0.604, 6.722, 5.931], [6.324, 7.329, 6.501], [3.176, 3.6, 8.695], [1.367, 2.441, 13.461], [4.607, 2.984, 16.231], [7.659, 2.266, 10.05], [7.843, 4.937, 9.078], [9.776, 2.42, 5.565], [7.728, 8.034, 10.222], [1.549, 8.386, 9.164], [1.421, 3.504, 6.73], [3.222, 7.095, 7.766], [8.799, 4.549, 13.83], [3.409, 7.758, 6.288], [8.639, 8.682, 7.896], [10.068, 8.536, 15.789], [4.869, 7.239, 5.78], [3.526, 8.366, 10.856], [10.0, 7.893, 5.666], [8.78, 8.806, 6.247], [1.698, 10.39, 10.604], [7.026, 10.352, 9.103], [6.327, 4.024, 11.204], [2.156, 4.895, 12.614], [5.404, 7.295, 12.174], [2.662, 3.96, 11.342], [5.224, 0.85, 7.12], [3.758, 9.966, 8.805], [9.034, 4.161, 11.236], [4.24, 5.756, 10.229], [0.204, 5.249, 5.31], [0.657, 6.54, 7.548], [2.676, 9.33, 9.864], [5.748, 2.313, 6.598], [9.539, 0.414, 10.066], [2.58, 4.286, 14.074], [6.517, 3.182, 20.048], [8.214, 3.239, 23.731], [9.361, 3.508, 19.52], [7.956, 7.235, 18.188], [5.348, 5.047, 19.536], [5.281, 8.571, 19.549], [6.628, 9.023, 14.517], [1.442, 1.484, 18.025], [2.964, 6.744, 23.725], [10.503, 8.304, 19.632], [10.656, 3.242, 23.674], [6.85, 5.157, 18.116], [8.216, 6.738, 23.726], [2.957, 10.243, 23.729], [10.609, 8.495, 21.717], [9.36, 8.491, 23.304], [4.136, 5.069, 17.725], [6.773, 10.239, 22.204], [4.048, 3.226, 19.413], [9.361, 1.488, 23.306], [9.502, 6.416, 19.249], [7.887, 4.986, 21.914], [3.825, 10.264, 19.934], [6.386, 10.288, 20.072], [4.108, 1.49, 23.304], [5.36, 1.489, 21.719], [7.889, 1.487, 21.918], [2.961, 3.32, 17.678], [5.36, 8.488, 21.717], [4.108, 8.492, 23.301], [4.11, 4.991, 23.306], [10.535, 1.712, 19.541], [9.433, 2.314, 15.135], [1.452, 8.398, 18.235], [1.524, 6.744, 22.198], [5.141, 8.605, 16.041], [6.614, 6.869, 20.039], [6.774, 6.738, 22.203], [7.888, 8.49, 21.916], [5.36, 4.989, 21.721], [10.611, 1.49, 21.718], [0.974, 10.271, 19.97], [10.656, 6.743, 23.671], [2.673, 6.683, 18.189], [3.904, 8.722, 17.839], [5.232, 10.725, 15.771], [2.638, 8.494, 21.91], [2.639, 1.493, 21.913], [9.348, 1.642, 17.9], [6.773, 3.236, 22.204], [0.16, 1.278, 16.26], [1.521, 10.244, 22.199], [1.318, 3.149, 20.109], [5.226, 1.466, 19.647], [10.652, 10.244, 23.674], [1.524, 3.242, 22.201], [2.962, 3.243, 23.73], [0.971, 8.054, 15.124], [6.346, 8.41, 17.802], [6.294, 1.702, 17.825], [1.4, 6.668, 20.088], [5.398, 10.239, 23.672], [9.361, 4.987, 23.302], [5.404, 3.239, 23.678], [5.406, 6.743, 23.677], [8.209, 10.239, 23.737], [2.638, 4.992, 21.914], [2.607, 6.782, 16.238], [0.257, 4.927, 19.647], [10.61, 4.988, 21.716], [2.522, 10.16, 18.486], [3.367, 8.624, 15.017], [7.838, 3.148, 18.114], [1.92, 3.149, 14.504], [2.31, 7.833, 15.415], [1.602, 4.845, 18.104], [5.545, 9.233, 12.644], [7.874, 8.962, 13.98], [5.653, 6.766, 15.641], [7.143, 2.41, 13.784], [5.708, 4.884, 16.204], [3.88, 1.198, 17.787], [9.083, 8.913, 14.525], [6.123, 2.207, 12.081], [8.765, 8.832, 19.06], [0.947, 0.43, 14.607], [0.814, 1.169, 13.508], [4.134, 6.762, 19.626], [10.312, 9.866, 16.686], [1.793, 2.82, 15.834], [9.209, 7.434, 16.634]]}, "run_times": ["melt and quench of 2 cells with the learned potential PET-MAD, 64 runs (164 atoms): 2,041 to 6,182 s each on 4 vCPUs (AMD EPYC, Intel Xeon).", "r²SCAN relaxation, 128 runs (164 atoms): 115 to 1,090 s each on 16 vCPUs (AMD EPYC, Intel Xeon).", "HSE06 single point, 4 runs (164 atoms): 442 to 849 s each on 16 vCPUs (AMD EPYC, Intel Xeon)."]}